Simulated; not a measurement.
{"formula": "Sr2Si", "space_group": "Pnma", "property": "point defect", "of": {"defect": "N on Si's site"}, "method": {"name": "HSE06 supercell at one k-point, with the atoms held where r²SCAN left them after a search in PBEsol, and corrected for its size", "program": "VASP 6.6.1, with our DFT code for the band gap and the permittivities, and pydefect 0.10.1 for the correction", "known_error": "Twenty donors' levels were 0.13 eV from measured ones on average, but the eight deeper than 0.1 eV were 0.3 off and the worst 1.2."}, "notes": ["Charges from +1 to −3 were calculated, in a supercell of 48 atoms whose images lie 12.6 Å apart. There, at one mean-value k-point, away from Γ, VASP relaxed 21 defect structures with PBEsol, and then, with r²SCAN, the best at each charge that the defect held. A relaxation stops, often at its first step in the second functional, once it is predicted to gain under 4 meV more in the first or 8 meV in the second, and that gain is counted. One that runs out of steps may have up to 50 meV left. The size correction (after Kumagai and Oba) uses a static permittivity of 22 to 26 by axis."], "caution": "Some of these results are doubtful; see the notes after them.", "values": {"host_band_gap_eV": 0.82, "stable_charges": [1, 0], "transition_levels": [{"charges": "+1/0", "above_valence_band_eV": 0.62, "below_conduction_band_eV": 0.19}]}, "structure": {"cell": {"a": 8.132, "b": 5.142, "c": 9.58}, "sites": [["Sr", "4c", 0.0187, 0.25, 0.1739], ["Sr", "4c", 0.1506, 0.25, 0.5785], ["Si", "4c", 0.2532, 0.25, 0.8985]], "relaxed_in": "r²SCAN", "starting_structure": "a measured one from the Crystallography Open Database"}, "ground_state": {"method": "r²SCAN", "program": "our DFT code", "energy_above_hull_meV_per_atom": 0, "magnetic_order": "none"}, "notes_on_the_results": {"notes": ["VASP then ran HSE06 on four of the defect's structures and on the perfect cell, with the atoms held. Those are the states that were stable in r²SCAN or might become so, and the hybrid hasn't tested any other charge. The valence-band top is the perfect cell's highest level, moved by r²SCAN's step from its k-point to the true top, and the gap of 0.8 eV is HSE06's by our DFT code.", "As the Fermi level rises through the gap, the defect's charge goes from +1 to 0. (+1/0) lies 0.62 eV above the valence-band top and 0.19 eV below the conduction-band bottom. No negative state was found to be stable in the gap (though the crossing (0/−1) lies only 0.12 eV inside the conduction band).", "Counting from the valence-band top, the study from r²SCAN's energies, in the same gap, has (+1/0) at 0.64 eV.", "At a charge of +1, it has 5 Sr at 2.48 to 2.55 Å, where Si had 9 Sr at 3.18 to 3.83 Å (of which 5 Sr are now 4.94 to 5.04 Å away), and lies 1.9 Å off the site. At a charge of 0, with one unpaired electron and 37% of the atoms' spin on one N, it has 5 Sr at 2.45 to 2.52 Å, where Si had 9 Sr at 3.18 to 3.83 Å (of which 5 Sr are now 5.00 to 5.22 Å away), and lies 2.1 Å off the site.", "At a charge of 0 it has moved so far that it is really an interstitial beside a vacancy. Only the nearest neighbours are listed, so longer bonds may be left out.", "The remaining notes are on the crystal's structure and ground state.", "At its size, the gap in r²SCAN is typically 20 to 40% too narrow, by our tests, and can be under half the real one."]}, "run_times": {"this_property": ["Our DFT code, r²SCAN single point (12 atoms, 24 k-points): 4 s on 4 vCPUs (Intel Xeon 6975P-C).", "Our DFT code, HSE06 single point with band energies (12 atoms, 54 k-points, bands at 3 k-points): 86 s on 32 vCPUs (AMD EPYC).", "Our DFT code, r²SCAN single point with band energies (12 atoms, 54 k-points, bands at 4 k-points): 6 s on 4 vCPUs (AMD EPYC 9R45).", "Our DFT code, r²SCAN DFPT Γ-point phonons, permittivity and Born charges with their ground state (12 atoms, 108 k-points, further k-points of its own for the field's response): 5.6 min on 4 vCPUs (Intel Xeon 6975P-C).", "pydefect, finite-size charge corrections, 25 runs: 2 to 4 s each on 4 vCPUs (AMD EPYC), summing to 68 s.", "Its runs, timed or not, include those on the perfect crystal, and the semilocal search for the defect's structures."]}}